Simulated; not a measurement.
{"formula": "Ni3Al", "space_group": "Pm-3m", "property": "the thermal expansion, the Grüneisen parameter, and the volume and bulk modulus when warm", "method": {"name": "quasi-harmonic phonons, starting from the crystal as relaxed in r²SCAN", "program": "The DFT code; the learned potential PET-OMat", "settings": {"functional": "PBEsol", "axes": false}, "run_in": "PBEsol", "by_quantity": ["bulk modulus: PBEsol, Reuss's bound at 300 K, on the crystal relaxed again in that", "Grüneisen parameter, linear thermal expansion: PBEsol, quasi-harmonic to first order, at 300 K, on the crystal relaxed again in that", "heat capacity: PBEsol, quasi-harmonic to first order, at constant pressure, with the electrons' part, if any, at 300 K, on the crystal relaxed again in that", "mean linear thermal expansion: PBEsol, quasi-harmonic to first order, on the crystal relaxed again in that"], "in_general": "Phonons at a few wavevectors are calculated with the crystal pulled and pushed, after relaxing it in the chosen functional. Grüneisen's relation gives the expansion, at the volume of 0 K. Further anharmonicity and magnetic disorder are left out. For 50 simple crystals at 300 K, PBEsol and r²SCAN were typically 5–10% off measurement, and one time in ten a quarter off (Adachi, 2009; Corruccini and Gniewek, 1961; others). The DFT code gives the forces and stresses. Our own scripts take the compliance and the phonons by finite differences, and sum over the modes. Learned potentials, on structures that they relaxed, usually guide the choice of wavevectors and swelling.", "caveats": ["Learned potentials only chose its wavevectors and screened its stability.", "Here the full approximation takes each frequency as a straight line in the strain. In our test on seven cubic crystals, a fifth to a third of its rise over the first-order value came from that simplification.", "This first-order formula was chosen here over the full quasi-harmonic one because it matched measured expansions better, and this crystal may have been among those compared."]}, "caution": "Some of these results are doubtful; see the notes after them.", "structure": {"cell": {"a": 3.526}, "sites": [["Ni", "3c", 0, 0.5, 0.5], ["Al", "1a", 0, 0, 0]], "relaxed_in": "r²SCAN", "starting_structure": "a calculated one from the Materials Project"}, "values": {"mean_linear_thermal_expansion_at_300_K_by_PBEsol_in_10⁻⁶/K": 10.9, "mean_linear_thermal_expansion_from_300_to_1000_K_by_PBEsol_in_10⁻⁶/K": 11.9, "mean_Grüneisen_parameter_at_300_K_by_PBEsol": 1.85, "thermal_pressure_coefficient_at_300_K_by_PBEsol_in_MPa/K": 6.51, "Reuss_bulk_modulus_at_300_K_by_PBEsol_in_GPa": "194.3 (and 203.6 at 0 K without vibrations)", "heat_capacity_at_constant_pressure_at_300_K_by_PBEsol_in_J/(K·mol_of_atoms)": 23.7, "volume_at_300_K_with_vibrations_by_PBEsol_in_Å³_per_atom": "11.03 (and 10.90 without them)", "mean_linear_thermal_expansion_at_300_K_in_the_full_quasi-harmonic_approximation_by_PBEsol_in_10⁻⁶/K": 11.5, "share_of_the_positive_part_of_the_expansion_at_300_K_that_modes_with_a_negative_Grüneisen_parameter_cancel_by_PBEsol_in_%": 0}, "notes_on_the_results": {"notes": ["Thermal expansion, quasi-harmonic to first order, in the DFT code with PBEsol, after relaxing the crystal again in that method, to 10.90 Å³ per atom. Its largest moment there is 0.26 μB, where r²SCAN gave 0.36. The phonons are frozen waves at 3 special wavevectors, in supercells of up to 16 atoms, with the crystal pulled and pushed by up to 0.8%. The wavevectors were chosen by the learned potential PET-OMat, which gives 10.9 × 10⁻⁶/K for the mean coefficient, on a structure that the potential relaxed and DFT didn't. In our tests such a set typically missed a denser one's mean coefficient by 1%, and one time in ten by 4%.", "At 300 K the mean linear coefficient is 10.9 × 10⁻⁶/K. The mean coefficient is 5.5 at 100 K, 9.6 at 200 K, 11.5 at 400 K, 11.8 at 500 K, 12.1 at 700 K, 12.4 at 1000 K and 12.7 at 1300 K, and averages 11.9 from 300 to 1000 K. The modes and the stiffness are kept as at 0 K, so a real crystal's coefficient usually rises further when hot.", "At 300 K the coefficient is the mean Grüneisen parameter, 1.85, times the heat capacity, 3.52 J/(K cm³), over three times the bulk modulus, 199.1 GPa by Reuss's bound, all at the volume that zero-point motion gives at 0 K. The first two multiply to the thermal pressure coefficient, by which the pressure rises at fixed volume: 6.51 MPa/K. The full quasi-harmonic approximation, which lets the crystal soften as it swells, gives 11.5 × 10⁻⁶/K, which is no surer. Here the full approximation takes each frequency as a straight line in the strain. In our test on seven cubic crystals, a fifth to a third of its rise over the first-order value came from that simplification.", "The lowest third of the modes, at 148 cm⁻¹ on average and with 92% of their kinetic energy on Ni, have a Grüneisen parameter of 1.70, and add 3.4 × 10⁻⁶/K to the mean coefficient. For the middle third (214 cm⁻¹, 91% on Ni) those are 1.95 and 3.8, and for the highest (314 cm⁻¹, 58% on Al) 2.00 and 3.5. In our test, a finer set of wavevectors typically moved such a parameter by under 0.1, but by up to 0.4, and a frequency by up to 6%. The electrons add 0.2 × 10⁻⁶/K to the mean coefficient. No mode at these wavevectors has a negative Grüneisen parameter.", "Zero-point motion changes the static crystal's volume by +0.59%, and warming to 300 K by a further +0.61%, which makes 11.03 Å³ per atom. That takes the bulk modulus from the static crystal's 203.6 GPa to 194.3. The heat capacity at 300 K is 23.2 J/(K·mol of atoms) at constant volume, and 23.7 at constant pressure. Of each, 0.8 is the electrons'.", "The calculated modes' frequencies follow, in cm⁻¹ at the volume of 0 K, with each one's Grüneisen parameter under an even pressure in brackets. At q = (1/4, 0, 0), which stands for 25.0% of the zone: 2 × 93 (1.67), 130 (1.92), 2 × 202 (1.91), 211 (1.87), 234 (2.00), 2 × 241 (2.07), 331 (1.92), 2 × 331 (1.99). At q = (1/2, 1/4, 0), which stands for 50.0% of the zone: 144 (1.55), 146 (1.62), 173 (1.92), 188 (1.76), 191 (1.94), 198 (1.88), 244 (2.08), 244 (2.17), 256 (2.20), 317 (1.83), 327 (1.92), 330 (1.85). At q = (1/2, 1/2, 1/4), which stands for 25.0% of the zone: 134 (1.37), 151 (1.69), 2 × 152 (1.54), 178 (1.93), 2 × 179 (1.86), 203 (1.90), 288 (2.28), 342 (1.97), 2 × 345 (2.00). Here q is in the reciprocal axes of the conventional cell.", "In DFT the crystal is stable at the wavevectors that were calculated, near the volume that zero-point motion gives it, and hasn't been tested elsewhere. The electrons are smeared by 0.25 eV, which can hide an instability that comes from states near the Fermi level. The crystal is stable throughout the zone in the learned potential PET-OMat, on a structure that the potential relaxed and DFT didn't. Left out are defects, melting and other changes of phase, and any anharmonicity beyond the modes' shift with strain. The spins keep their order at 0 K, so what its loss does to the volume, which makes Invar and other magnets shrink, is left out too. In our test the first-order coefficient in plain PBEsol was 12% too low for Ti, and 14% for Cu."], "on_the_method": {"caveats": ["The crystal is stable throughout the zone in the learned potential PET-OMat, on a structure that the potential relaxed and DFT didn't. Left out are defects, melting and other changes of phase, and any anharmonicity beyond the modes' shift with strain. The spins keep their order at 0 K, so what its loss does to the volume, which makes Invar and other magnets shrink, is left out too. In our test the first-order coefficient in plain PBEsol was 12% too low for Ti, and 14% for Cu.", "The wavevectors were chosen by the learned potential PET-OMat, which gives 10.9 × 10⁻⁶/K for the mean coefficient, on a structure that the potential relaxed and DFT didn't. In our tests such a set typically missed a denser one's mean coefficient by 1%, and one time in ten by 4%.", "For the middle third (214 cm⁻¹, 91% on Ni) those are 1.95 and 3.8, and for the highest (314 cm⁻¹, 58% on Al) 2.00 and 3.5. In our test, a finer set of wavevectors typically moved such a parameter by under 0.1, but by up to 0.4, and a frequency by up to 6%."]}}, "run_times": {"this_calculation": ["PBEsol single point, 7 runs (4 atoms, spin-polarised): from 2 s (256 k-points) to 19 s (3,456 k-points) on 4 vCPUs, summing to 81 s.", "PBEsol single point, 10 runs (16 atoms, spin-polarised): from 52 s to 2.7 min (both of those: 168 k-points) on 16 vCPUs, summing to 16 min.", "PBEsol relaxation, 2 runs (4 atoms, spin-polarised, 4 steps): 15 s (864 k-points) and 26 s (5,324 k-points) on 4 vCPUs.", "The learned potential PET-OMat, relaxation, and quasi-harmonic phonons in supercells (4-atom unit cell): 40 s on 4 vCPUs (AMD EPYC).", "Together these used 4.4 vCPU-hours."]}}